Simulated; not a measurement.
{"formula": "Ru2MnGa", "space_group": "Fm-3m", "property": "surface energy and work function", "of": {"face": "(1 1 1)", "terminations": ["half a plane of Ru, with Ga at 0.86 Å beneath it as cut", "half a plane of Ru, with Mn at 0.86 Å beneath it as cut"]}, "method": {"name": "r²SCAN on a slab", "program": "dft", "known_error": "In our r²SCAN tests on four faces of Fe and Ni, work functions were 0.25 to 1.0 eV too low, and Fe's mean surface energy matched measurement; other magnets' are untested."}, "notes": ["Those differ slightly, which adds to the error of any difference between the runs, and can by itself fail a check.", "The slab was started in the crystal's magnetic order, and no other was tried at the face.", "The surface stress is rough: in our test on one face of a metal, it went from 0.8 to 1.9 N/m with the mesh and the thickness.", "The moments are sizes, for each element's outermost atoms, however deep those lie. Each is within a sphere whose radius is about 0.4 of its atom's shortest bond, so a change in that bond at the face changes the value by that alone.", "The cut leaves half of one plane on each side, and a face that ends in a whole plane can have very different values.", "The cut breaks 19.5 Mn–Ga (2.98 Å), 19.5 Ru–Ga (2.58 Å), 19.5 Ru–Mn (2.58 Å) and 19.5 Ru–Ru (2.98 Å) bonds per nm², for the two new faces together.", "The slab's two sides differ, so its energy and stress are their means, and any pair of numbers is in the order of the terminations.", "The slab is bare and stoichiometric. A learned potential (PET-OMat) chose its cut and starting positions, from which r²SCAN relaxed it, with its middle held. A reconstruction may have been missed, and no other thickness was tried.", "The remaining notes are on the crystal's structure and ground state.", "r²SCAN can give a metal moments that are too large, or that the real one lacks, and can choose the wrong order."], "values": {"mean_surface_energy_J_per_m2": 2.79, "work_function_eV": [4.55, 4.3], "mean_tensile_surface_stress_averaged_over_directions_N_per_m": 1.6, "outer_atoms_move_out_from_slab_middle_A": [{"Ru": -0.36}, {"Ru": -0.28}], "moment_within_spheres_of_topmost_atoms_μB": [{"Mn": {"least": 2.95, "greatest": 3.4}}, {"Mn": 3.87}], "their_moment_within_spheres_in_the_crystal_μB": [{"Mn": 3.02}, {"Mn": 3.02}]}, "structure": {"cell": {"a": 5.958}, "sites": [["Ru", "8c", 0.25, 0.25, 0.25], ["Mn", "4a", 0, 0, 0], ["Ga", "4b", 0.5, 0.5, 0.5]], "relaxed_in": "r²SCAN", "starting_structure": "a calculated one from the Materials Cloud three-dimensional crystals database, as copied in the data set Massive Atomic Diversity", "slab": {"atoms": 32, "thickness_A": 13.7, "surface_cell": {"a": 4.22, "b": 7.3, "gamma": 90.0}}}, "ground_state": {"method": "r²SCAN", "program": "dft", "energy_above_hull_meV_per_atom": 0, "magnetic_order": "antiferromagnetic"}, "notes_on_the_results": {"notes": ["Another cut of this face gives 3.0 J/m², as the mean of its two sides.", "Another cut of this face gives 3.01 J/m²."]}, "run_times": {"this_property": ["The learned potential PET-OMat, first guess at the structure, which DFT may not use (8 atoms): 10 s on 4 vCPUs (AMD EPYC).", "The learned potential PET-OMat, screening and relaxations of candidate slabs, 3 runs (at most 96 atoms): from 23 s (1 face) to 65 s (7 faces) on 16 vCPUs (AMD EPYC), summing to 1.9 min.", "r²SCAN relaxation in a fixed cell, 5 runs (spin-polarised, cell with vacuum): from 35 s (16 atoms, 81 k-points, 6 steps) to 2.8 min (32 atoms, 45 k-points, 5 steps) on 16 vCPUs (AMD EPYC), summing to 8.9 min.", "r²SCAN single point, 8 runs (spin-polarised): from 21 s (8 atoms, 1,690 k-points) to 4.3 min (32 atoms, 104 k-points, cell with vacuum) on 16 vCPUs (AMD EPYC), summing to 17 min.", "r²SCAN single point (16 atoms, 169 k-points, spin-polarised, cell with vacuum): 57 s on 16 vCPUs (AMD EPYC).", "Together these used 7.7 vCPU-hours.", "These runs were for 5 cuts of its faces together."]}}